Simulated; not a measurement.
{"formula": "K2CuIn3Se6", "space_group": "C2/c", "property": "relaxed structure and ground state", "method": {"name": "BLYP", "program": "dft", "in_general": "The crystal is relaxed with density functional theory in a plane-wave PAW code, using BLYP, a GGA functional, with spin. DFT starts from a learned potential's guess (PET-MAD or PET-OMat) where that lies near the starting structure, and from the starting structure too where the guess goes far. A few collinear magnetic orders are tried wherever a moment survives, and the relaxation keeps the starting symmetry unless such an order lowers it. All this is at 0 K, for perfectly ordered crystals, without zero-point energy, spin–orbit coupling, a Hubbard U or long-range dispersion forces."}, "structure": {"cell": {"a": 11.951, "b": 11.994, "c": 22.231, "beta": 97.99}, "sites": [["K", "8f", 0.0516, 0.1605, 0.0794], ["K", "8f", 0.1406, 0.4677, 0.4202], ["Cu", "8f", 0.2502, 0.1853, 0.7498], ["In", "4e", 0, 0.0612, 0.25], ["In", "4e", 0, 0.5677, 0.25], ["In", "8f", 0.0355, 0.186, 0.8841], ["In", "8f", 0.2157, 0.435, 0.6162], ["Se", "8f", 0.0589, 0.3229, 0.5422], ["Se", "8f", 0.1057, 0.4265, 0.1814], ["Se", "8f", 0.122, 0.0604, 0.6806], ["Se", "8f", 0.1406, 0.2031, 0.3187], ["Se", "8f", 0.1588, 0.3113, 0.8191], ["Se", "8f", 0.1665, 0.0481, 0.9578]], "relaxed_in": "BLYP", "starting_structure": "a measured one from the Crystallography Open Database", "before_relaxation": {"space_group": "C2/c", "cell": {"a": 11.445, "b": 11.495, "c": 21.263, "beta": 97.68}, "sites": [["K", "8f", 0.0791, 0.1844, 0.0826], ["K", "8f", 0.1632, 0.4406, 0.4174], ["Cu", "8f", 0.2488, 0.1874, 0.75], ["In", "4e", 0, 0.061, 0.25], ["In", "4e", 0, 0.5635, 0.25], ["In", "8f", 0.0342, 0.1876, 0.8851], ["In", "8f", 0.2164, 0.4371, 0.6147], ["Se", "8f", 0.0756, 0.309, 0.5404], ["Se", "8f", 0.1019, 0.4243, 0.1793], ["Se", "8f", 0.1211, 0.058, 0.6795], ["Se", "8f", 0.137, 0.2011, 0.3208], ["Se", "8f", 0.1568, 0.3178, 0.8204], ["Se", "8f", 0.1812, 0.0665, 0.9599]]}}, "values": {"volume_Å3_per_atom": 32.87, "density_g_per_cm3": 4.04, "formation_energy_eV_per_atom": -0.811, "band_gap_eV": 0.48, "least_direct_gap_eV": 0.48, "magnetic_order": "none"}, "measured": ["The calculation began from the structure of COD 4313155 (Ma et al., Inorganic Chemistry, 2003, doi:10.1021/ic025936i)."], "notes_on_the_results": {"notes": ["Relaxed K₂CuIn₃Se₆: space group C2/c, 48 atoms in the primitive cell, 32.87 Å³ per atom, 4.04 g/cm³", "Neighbours: K1 and K2 have 7 Se at 3.44 to 3.91 Å. Cu has 4 Se (2 at 2.51 and 2 at 2.52 Å) [CuSe₄ tetrahedron, angles 105 to 117°]. In1 and In2 have 4 Se at 2.69 to 2.71 Å [InSe₄ tetrahedron, angles 102 to 115°]. In3 and In4 have 4 Se at 2.66 to 2.68 Å [InSe₄ tetrahedron, angles 105 to 115°]. Se1 and Se6 have 2 In at 2.67 to 2.68 Å (104 to 105° apart) and 3 K at 3.44 to 3.64 Å. Se2 has 1 Cu at 2.52 Å, 2 In at 2.67 and 2.71 Å and 2 K at 3.49 and 3.91 Å. Se3, Se4 and Se5 have 1 Cu at 2.51 to 2.52 Å, 2 In at 2.66 to 2.71 Å and 2 K at 3.48 to 3.89 Å.", "DFT ends in this structure from a learned potential's guess, which lay near the starting structure.", "Formation energy: −0.811 eV per atom, from bcc K (space group Im-3m), fcc Cu (space group Fm-3m), tetragonal In (space group I4/mmm) and trigonal Se (space group P3_121).", "Magnetism: no moments survive from a start with parallel spins.", "Band gap (BLYP): 0.48 eV, direct, at Γ."]}, "run_times": {"this_calculation": ["The learned potential PET-MAD, first guess at the structure, which DFT may not use (48 atoms): 8 s on 4 vCPUs (AMD EPYC).", "BLYP single point, 3 runs (48 atoms): from 25 s (9 k-points, spin-polarised) to 61 s (64 k-points) on 16 vCPUs (AMD EPYC), summing to 1.9 min.", "BLYP relaxation (48 atoms, 16 k-points, 9 steps): 64 s on 16 vCPUs (AMD EPYC).", "BLYP single point with band energies, 2 runs (48 atoms, 16 k-points): 41 s (bands at 5 k-points) and 54 s (bands at 51 k-points) on 16 vCPUs.", "Together these used 73 vCPU-minutes."]}}